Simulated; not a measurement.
{"step": "Ni(tmeda)Cl2* + Al(CH3)3* → Ni(tmeda)Cl* + Al(CH3)3Cl*", "abbreviations": {"tmeda": "tetramethylethylenediamine, C6H16N2"}, "face": "NiAl(110)", "about": "Part of a network of reactions for the thermal atomic layer deposition of NiAl on itself. The slab was cut from the crystal at rev-vdW-DF2's lattice (a = 2.881 Å), and is 6.2 Å thick, with its lowest 50% of atoms held and Al and Ni outermost. In rev-vdW-DF2 it had the lowest surface energy of 8 endings of 5 low-index faces that aren't polar, each in its smallest cell, at chemical potentials midway between those of the film's equilibria with its two neighbouring solids. In rev-vdW-DF2's tests of this slab with Cl, CO and an adatom, a finer k-mesh than the energies' moved an energy of adsorption by up to 0.02 eV (1.2%), a wider cell (where the site was the same) by 0.01 eV (1.1%), and more held layers by 0.04 eV (2.9%), where the percentages are of those energies' mean size.", "method": "Plane-wave PAW DFT in our DFT code. rev-vdW-DF2 made the structures and vibrations, from starts that learned potentials proposed, and r²SCAN+rVV10, optB88-vdW and RPBE are single points on those structures. optB88-vdW is close kin to rev-vdW-DF2, so their agreement shows little, and RPBE has no dispersion, so it binds large fragments too weakly. A star marks what is adsorbed. Each fragment is alone in its cell on a clean face, where a film that grows is crowded and rough. Energies are electronic, with no zero-point energy unless they say so. The slab is Al56Ni56, with its lowest 56 atoms held, in a cell of 1.64 nm² by 27.5 Å, with a dipole correction. Its k-mesh is 2×2 shifted for structures and 3×3 for energies, which are extrapolated from a Gaussian smearing of 0.2 eV. Each energy had a search for lower electronic states. rev-vdW-DF2's also tested for a magnet, and the other methods have spin only where it found one. Wavenumbers are with the slab held still, so by the reduced mass the stretch of a bond to one of its atoms is too low, by up to about half where that atom is much the lighter. Reactants and products are each at their lowest found, and apart, from runs that aren't among those timed here. For a metal complex that any cycle doses, a whole silane, H2, O2, O3 and N2O, that is only among the forms in which it lands from the gas. Atoms count as bonded within 1.22 times the sum of their covalent radii plus 0.1 Å, and hollows of different stacking aren't told apart.", "search": "The learned potential PET-MAD began 36 scans and 80 guesses with the bonds half made, and refined the lowest, which it also tried at 24 other places. Another learned potential climbed from 32 copies of the lowest tops. DFT tried 2 of the lowest paths, and a lower one may exist. Moves between sites and conformers are taken to be faster than the step. One calculator jumped between all these structures, which is the likely cause of any warning on its trajectory's energy.", "known_errors": ["Against 15 barriers of small molecules on Ru, Rh, Ir and NiAl, derived from measurements (three are those of functionals that match molecular beams, one of them RPBE), the mean absolute error was 0.41 eV (46% of the mean size) in rev-vdW-DF2, 0.50 (55%) in r²SCAN+rVV10, 0.35 (39%) in optB88-vdW and 0.16 (18%) in RPBE. On average rev-vdW-DF2 put the 7 from the gas 0.56 eV (77%) too low, the 5 splittings on the surface 0.29 eV (31%) too low and the 3 recombinations 0.28 eV (22%) too high. In rev-vdW-DF2, 29 differences between them of over 0.2 eV (0.87 on average) were 58% off, and 86% had the right sign. So rev-vdW-DF2 missed our pass mark (0.2 eV and 25%, with differences under 50% off and 85% right in sign). RPBE met it. Trends between faces are barely tested. No measured case had a halogen, a precursor or a large ligand, or was on Mo or a silicide.", "In all 26 whole reactions that were checked against tabulated enthalpies (of metal halides, carbonyls and RuO₄), all four methods put the way from the gaseous precursor to the film too far uphill, by a mean 1.6 to 1.9 eV a molecule (47% to 57% of the mean size). Their spread doesn't show this error, and how it's shared among the steps is unknown.", "A random 162 steps were searched again on PET-MAD alone, about three times as hard and from another seed. In rev-vdW-DF2 its top was over 0.1 eV lower (about 14% of a typical barrier) in 24, and that much higher in 11. Only 10 of the lower ones were converged saddles that lead to the products, and those were at most 0.5 eV lower.", "As a test of the program alone, VASP made r²SCAN+rVV10 single points on the same structures for 1099 steps of smaller fragments without spin. Its barriers differed from our DFT code's by a mean 0.004 eV (0.6% of their mean size), and by at most 0.03."], "outcome": "On the lowest proposed path DFT couldn't converge this step's saddle, so the barrier is only an estimate, which may be too high or too low. The top is no stationary point: DFT relaxed it with its reacting coordinates held where PET-MAD's path was highest, and with springs on any other bond within the adsorbate that was about to part. Its distances from the slab were held too, as a first relaxation slid away from that point or was otherwise unsound. ", "reaction_energy_eV": {"rev-vdW-DF2": -0.72, "r²SCAN+rVV10": -0.3, "optB88-vdW": -0.75, "RPBE": -0.67, "range": "0.45 eV, 74% of their mean size (0.45 eV without RPBE)", "signs": "agree"}, "in_rev-vdW-DF2": {"apart": {"Ni(tmeda)Cl2*": "Cl to 1 Al and 1 Ni; Cl to 1 Al", "Al(CH3)3*": "Al to 2 Al and 2 Ni; C to 1 Al", "Al(CH3)3Cl*": "C to 1 Al; Cl to 1 Al", "Ni(tmeda)Cl*": "Ni to 2 Al and 2 Ni; N to 1 Al; Cl to 1 Ni"}, "at_the_top": {"bonds_to_the_slab_Å": {"Cl26–Ni(s)": [2.37], "Cl26–Al(s)": [2.44], "Cl27–Ni(s)": [2.36], "Cl27–Al(s)": [2.6], "Al28–Ni(s)": [2.64], "Al28–Al(s)": [2.99]}, "own_bonds_Å": {"Ni1–N6": 2.18, "C2–N6": 1.48, "N6–C7": 1.48, "N6–C11": 1.48, "C11–C14": 1.51, "Ni1–N17": 2.04, "C14–N17": 1.49, "N17–C18": 1.49, "N17–C22": 1.48, "Ni1–Cl26": 2.16, "Ni1–Cl27": 2.43, "Al28–C29": 2.01, "Al28–C33": 2.01, "Al28–C37": 2.03}, "bader_charge_e": -0.73, "bader_charges_e": {"Ni1": 0.58, "C2": 0.28, "N6": -0.94, "C7": 0.3, "C11": 0.31, "C14": 0.3, "N17": -0.94, "C18": 0.29, "C22": 0.28, "Cl26": -0.68, "Cl27": -0.66, "Al28": 2.15, "C29": -0.68, "C33": -0.65, "C37": -0.7}, "work_function_eV": {"clean": 4.87, "with_it": 3.61}, "d_band_centre_of_the_bonded_atoms_when_clean_eV": -1.54, "moment_of_the_cell_μB": 1.04, "largest_move_of_a_slab_atom_Å": 0.18, "structure_Å": "Ni1 0.00 0.00 2.68; C2 2.85 0.72 3.35; H3 3.12 -0.20 2.81; H4 3.67 0.98 4.05; H5 2.75 1.54 2.62; N6 1.58 0.54 4.08; C7 1.29 1.77 4.83; H8 1.28 2.64 4.15; H9 0.30 1.69 5.30; H10 2.05 1.94 5.61; C11 1.70 -0.61 5.01; H12 2.73 -0.70 5.39; H13 1.05 -0.41 5.87; C14 1.28 -1.88 4.31; H15 1.32 -2.74 5.01; H16 1.97 -2.11 3.48; N17 -0.08 -1.75 3.73; C18 -1.10 -1.56 4.80; H19 -2.09 -1.61 4.34; H20 -1.00 -2.35 5.56; H21 -0.99 -0.58 5.28; C22 -0.40 -2.99 3.02; H23 -1.40 -2.91 2.56; H24 -0.40 -3.86 3.71; H25 0.34 -3.18 2.23; Cl26 0.02 2.02 1.92; Cl27 -2.33 -0.16 2.00; Al28 -0.61 5.60 2.32; C29 1.24 5.27 3.02; H30 1.78 4.37 2.69; H31 1.90 6.13 2.81; H32 1.15 5.20 4.13; C33 -2.08 4.52 3.17; H34 -2.21 3.48 2.84; H35 -1.87 4.51 4.26; H36 -3.05 5.03 3.03; C37 -1.14 7.49 2.87; H38 -2.19 7.72 2.67; H39 -1.05 7.33 3.97; H40 -0.52 8.37 2.63; Al(s) -1.31 2.50 -0.07; Ni(s) 1.17 1.57 -0.10; Al(s) -3.68 0.76 -0.02; Ni(s) -1.29 -0.25 -0.11; Al(s) -1.27 7.44 0.05; Ni(s) -1.18 4.98 -0.18"}}, "notes": ["Ni(tmeda)Cl2* is taken as it lands from the gas, with no full bond from its Ni to the slab. A form with one may be much lower, and may be the one in which it lands on another face.", "Whatever has over nine atoms other than H is in a wider cell than the rest. Each energy is taken against its own cell's clean slab.", "Past the top further bonds part, to give Ni(tmeda)* + Al(CH3)2Cl* + CH3* + Cl*, so the path doesn't end at the equation's products, and any backward rate follows only from detailed balance."], "run_times": ["a search for a fragment's poses with the learned potential PET-MAD (139 atoms): 612 s on 16 vCPUs (AMD EPYC).", "a search for a step's saddles with the learned potential PET-MAD (152 atoms): 6,141 s on 16 vCPUs (AMD EPYC).", "rev-vdW-DF2 search for a saddle and its ends in our DFT code, with the learned potential PET-MAD choosing the steps (152 atoms): 9,585 s on 16 vCPUs (AMD EPYC).", "rev-vdW-DF2 relaxation of a slab in our DFT code (112 atoms): 39 s on 16 vCPUs (AMD EPYC).", "rev-vdW-DF2 single point on a slab in our DFT code, with a search for lower electronic states, 2 runs (112 atoms): 33 to 406 s each on 16 vCPUs (AMD EPYC).", "r²SCAN+rVV10 single point on a slab in our DFT code, with a search for lower electronic states (112 atoms): 213 s on 16 vCPUs (AMD EPYC).", "optB88-vdW single point on a slab in our DFT code, with a search for lower electronic states (112 atoms): 73 s on 16 vCPUs (AMD EPYC).", "RPBE single point on a slab in our DFT code, with a search for lower electronic states (112 atoms): 48 s on 16 vCPUs (AMD EPYC).", "searches for saddles and their ends with a learned potential, and not DFT (152 atoms): 25 s on one shared H100.", "rev-vdW-DF2 relaxation of a held top in our DFT code, with the learned potential PET-MAD choosing the steps (152 atoms): 212 s on 16 vCPUs (AMD EPYC).", "rev-vdW-DF2 single point on a slab in our DFT code, with a search for lower electronic states (152 atoms): 364 s on 32 vCPUs (Intel Xeon).", "r²SCAN+rVV10 single point on a slab in our DFT code, with a search for lower electronic states (152 atoms): 911 s on 32 vCPUs (Intel Xeon).", "optB88-vdW single point on a slab in our DFT code, with a search for lower electronic states (152 atoms): 255 s on 32 vCPUs (Intel Xeon).", "RPBE single point on a slab in our DFT code, with a search for lower electronic states (152 atoms): 212 s on 32 vCPUs (Intel Xeon).", "rev-vdW-DF2 force constants of an adsorbate by finite differences in our DFT code, 7 runs (152 atoms): 1,425 to 9,553 s each on 16 vCPUs (AMD EPYC, Intel Xeon)."]}